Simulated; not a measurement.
{"material": "amorphous Ti₅₁Si₃₅Ta₁₄ oxide", "nominal_atomic_percent": {"O": 67.43, "Si": 11.4, "Ta": 4.56, "Ti": 16.61}, "how_its_cells_were_made": "The learned potential PET-MAD-S 1.6 cooled 6 melts of about 101 atoms (starting temperature 3500 to 4400 K) at 76 to 97 K/ps, with its pressure corrected to DFT's, to 45% of their starting temperature, and then to 300 K in a few ps. VASP, in r²SCAN+rVV10 without spin, then relaxed each glass's atoms and volume at 0 K. Springs kept the hot anions from pairing. So fast a quench leaves more disorder than a real glass has, and the composition may really crystallise or unmix.", "cells": 6, "density": {"method": "The volume that VASP's r²SCAN+rVV10 gave after the learned potential's quench.", "known_error": "It was 4% from the measured density (root mean square) in 45 oxide glasses and dense films.", "g_per_cm3": 3.73}, "thermal_conductivity": {"method": "Calculated by the harmonic theory of Allen and Feldman, in r²SCAN+rVV10 without spin, by our plane-wave PAW DFT code. That relaxed each cell's atoms again at its volume, to 0.003 eV/Å, and found its force constants by perturbation theory, at 500 eV and Γ. They were interpolated to 4×4×4 wavevectors, with the long-ranged forces of the Born charges. A mode's diffusivity sums its couplings to the others by the heat flux, and we gave that sum's delta function a Gaussian's standard deviation of 1.2 to 1.3 meV, which is four spacings of the lower half of the modes. The modes have Bose–Einstein statistics, and the structure is frozen at every temperature. Anharmonicity, the long free paths of sound waves, any electrons' heat and a film's interfaces are left out.", "known_error": "It usually reads low, and it failed its check on films. For about 55 bulk oxide glasses at room temperature, it gave a median 0.8 of the measured value, and 0.65 to 1.1 for eight in ten. About a quarter of those were measured as diffusivities, which we multiplied by our own heat capacities. For 19 oxide and nitride films the median was 0.8 too, but that range was 0.5 to 1.6, and it predicted the changes between one laboratory's films no better than assuming none. In–Zn and In–Ga–Zn oxides read 0.45 to 0.75, and no oxide of Hf or Zr could be checked. Other temperatures are nearly unchecked, and the cold values can be much lower still, as Si₃N₄'s was at 100 K.", "numerical_tests": "In tests on three to fourteen oxide cells each, other k-points, a higher cutoff or HSE06 moved the value at 300 K by under 2%. Twice the atoms moved Al₂O₃'s by 2%, and SiO₂'s by −1 ± 8%. VASP's force constants, with our own sum, agreed within 3% in two cells.", "cautions": ["Some of these results are doubtful; see the notes after them."], "at_300_k_w_per_m_k": 0.802, "its_standard_error_over_the_cells": 0.02, "by_cell_at_300_k_w_per_m_k": {"1": 0.724, "2": 0.799, "3": 0.812, "4": 0.815, "5": 0.889, "6": 0.774}, "thermal_diffusivity_at_300_k_mm2_per_s": 0.385, "by_temperature_w_per_m_k": {"100 K": 0.399, "150 K": 0.551, "200 K": 0.66, "250 K": 0.741, "300 K": 0.802, "400 K": 0.885, "500 K": 0.936, "600 K": 0.969}, "notes_on_the_results": {"cautions": ["In cell 2, some interpolated modes away from Γ are imaginary, and are left out."]}}, "minimum_thermal_conductivity": {"method": "Cahill and Pohl's formula, for comparison, with the speeds of sound from Voigt's averages of VASP's r²SCAN+rVV10 elastic constants. For those a learned potential proposed how the ions follow a strain.", "known_error": "For about 75 oxides and nitrides, the value at 300 K was a median 1.0 times the measured one, and 0.7 to 1.6 for eight in ten. Such cells' Young's moduli average about a fifth under the measured ones, so the speeds are probably a tenth low.", "longitudinal_and_transverse_speeds_km_per_s": [5.04, 2.9], "at_300_k_w_per_m_k": 0.95, "at_high_temperature_w_per_m_k": 1.1}, "thermodynamics": {"method": "Our harmonic sums over the same r²SCAN+rVV10 modes of our DFT code, at constant volume.", "known_error": "They weren't checked against measurements. They leave out anharmonicity, expansion, the glass transition and the configurational entropy.", "heat_capacity_j_per_g_k": {"100 K": 0.213, "150 K": 0.33, "200 K": 0.425, "250 K": 0.5, "300 K": 0.559, "400 K": 0.642, "500 K": 0.694, "600 K": 0.728}, "vibrational_entropy_at_300_k_j_per_k_and_mole_of_atoms": 16.8, "zero_point_energy_mev_per_atom": 84.9}, "vibrations": {"method": "Our sums over the same harmonic r²SCAN+rVV10 modes and Allen–Feldman diffusivities of our DFT code, with the cells pooled. A participation ratio is 1 where all atoms share a mode's energy equally.", "known_error": "They weren't checked against measurements. In four cells of various glasses, VASP's wavenumbers agreed within about 5 cm⁻¹ (root mean square). So small a cell describes the lowest band poorly, and overstates a localised mode's participation ratio.", "columns": ["per cent of the modes", "their mean diffusivity in mm²/s", "per cent of the conductivity at 300 K", "their mean participation ratio at Γ", "per cent of the infrared intensity at Γ, by the Born charges of every cell"], "by_wavenumber_per_cm": {"0 to 100": [7.1, 0.688, 18.5, 0.29, 0.3], "100 to 200": [14.5, 0.509, 27.1, 0.45, 1.7], "200 to 300": [15.6, 0.393, 21.0, 0.44, 5.1], "300 to 400": [14.3, 0.304, 13.3, 0.43, 11.5], "400 to 500": [10.8, 0.228, 6.5, 0.34, 11.8], "500 to 600": [8.7, 0.248, 4.8, 0.29, 13.7], "600 to 700": [7.8, 0.25, 3.5, 0.26, 14.5], "700 to 800": [5.5, 0.281, 2.2, 0.21, 9.8], "800 to 900": [4.5, 0.241, 1.2, 0.16, 9.3], "900 to 1000": [4.9, 0.246, 1.0, 0.16, 11.5], "1000 to 1100": [4.1, 0.248, 0.7, 0.13, 7.8], "1100 to 1200": [2.0, 0.17, 0.2, 0.06, 2.8], "1200 to 1300": [0.2, 0.057, 0.0, 0.04, 0.2]}}, "dielectric_response": {"method": "Perturbation theory in r²SCAN+rVV10 by our DFT code, on a shifted 2×2×2 mesh, with the ions' part from the harmonic modes at Γ. One soft mode can dominate that part in a cell, so these are medians over every cell.", "known_error": "These weren't themselves checked against measurements. In 356 oxide cells both constants were a median 2% above those of a method in VASP, whose static constant erred by about 25% against measured oxides. That one was 1.6 to 1.8 times too high for five of nine films with much La or Zr, and only 0.4 to 0.6 of the four highest measured constants, those of Nb₂O₅, SrTa₂O₆, LaLuO₃ and a bismuth borate.", "electronic_dielectric_constant": 3.66, "static_dielectric_constant": 11.7, "mean_born_charges_e": {"O": -2.21, "Si": 3.86, "Ta": 6.11, "Ti": 4.53}}, "run_times": ["r²SCAN+rVV10 relaxation, perturbation theory with a field and Allen–Feldman sums in our DFT code, 6 runs (98 to 102 atoms): 468 to 564 s each on 16 vCPUs (AMD EPYC)."]}